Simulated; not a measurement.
{"formula": "Na2LiP3O9·4H2O", "space_group": "P-1", "property": "band gap", "method": {"name": "HSE06, without phonons or spin–orbit coupling, but for the values that name the coupling", "program": "dft"}, "notes": ["Coordinates of k are in the reciprocal axes of the conventional cell."], "structure": {"cell": {"a": 6.88, "b": 9.333, "c": 9.785, "alpha": 94.95, "beta": 104.34, "gamma": 108.15}, "sites": [["Na", "2i", 0.0643, 0.4494, 0.3457], ["Na", "2i", 0.3124, 0.839, 0.5331], ["Li", "2i", 0.1268, 0.2409, 0.1145], ["H", "2i", 0.0317, 0.9505, 0.1366], ["H", "2i", 0.0728, 0.7194, 0.2078], ["H", "2i", 0.1799, 0.0583, 0.2795], ["H", "2i", 0.2383, 0.811, 0.8393], ["H", "2i", 0.241, 0.7123, 0.9554], ["H", "2i", 0.2937, 0.7063, 0.2322], ["H", "2i", 0.4112, 0.0623, 0.1804], ["H", "2i", 0.4663, 0.0489, 0.8235], ["P", "2i", 0.2255, 0.203, 0.5304], ["P", "2i", 0.3138, 0.2757, 0.8379], ["P", "2i", 0.4248, 0.5182, 0.6782], ["O", "2i", 0.0299, 0.2221, 0.442], ["O", "2i", 0.1426, 0.0508, 0.1752], ["O", "2i", 0.1417, 0.7329, 0.8764], ["O", "2i", 0.1605, 0.2387, 0.9251], ["O", "2i", 0.1818, 0.6983, 0.2789], ["O", "2i", 0.1887, 0.1682, 0.6834], ["O", "2i", 0.2654, 0.5812, 0.5987], ["O", "2i", 0.3139, 0.0917, 0.4733], ["O", "2i", 0.3351, 0.4443, 0.8047], ["O", "2i", 0.3463, 0.3864, 0.2631], ["O", "2i", 0.4195, 0.3662, 0.5826], ["O", "2i", 0.4449, 0.9426, 0.7886], ["O", "2i", 0.4724, 0.7405, 0.1124]], "relaxed_in": "r²SCAN", "starting_structure": "a measured one from the Crystallography Open Database"}, "values": {"band_gap_eV": 7.11, "gap_type": "indirect", "valence_top_at": "zone-boundary point k = (0.5, 0, −0.5)", "conduction_bottom_at": "Γ", "least_direct_gap_eV": 7.15, "least_direct_gap_at": "Γ", "band_gap_with_spin_orbit_eV": 7.11}, "ground_state": {"method": "r²SCAN", "program": "dft", "energy_above_hull_meV_per_atom": 26, "band_gap_eV": 5.94, "magnetic_order": "none"}, "notes_on_the_results": {"notes": ["Spin–orbit coupling doesn't change the gap in r²SCAN on this structure, and so is taken not to change HSE06's."], "on_the_method": {"known_error": "In our tests on 19 crystals other than halides to which it gave over 6 eV, HSE06 missed the measured gap, mostly an edge of absorption, by 0.65 eV on average, and was usually too narrow."}}, "run_times": {"this_property": ["HSE06 single point with band energies (54 atoms, 12 k-points, bands at 6 k-points): 81 s on 16 vCPUs (AMD EPYC).", "r²SCAN+SOC single point with band energies (54 atoms, 18 k-points, with a search for the band edges over many further k-points): 54 s on 16 vCPUs (AMD EPYC).", "Together these used 36 vCPU-minutes.", "Of these, the runs added for a study of the band edges with spin–orbit coupling (methods run: r²SCAN+SOC) used 14 vCPU-minutes.", "A calculation may also rest on runs that weren't added for it."]}}